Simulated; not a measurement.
{"material": "amorphous Si₅₂Ca₃₀Al₁₈ oxide", "family": "silicate glasses and oxynitrides", "design": {"base": "Si", "second": "Ca", "second_percent": 30, "third": "Al", "third_percent": 18, "fourth": null, "fourth_percent": 0, "nitrogen": 0}, "nominal_atomic_percent": {"Al": 6.9, "Ca": 11.49, "O": 61.69, "Si": 19.92}, "method": "The learned potential PET-MAD-S 1.6 cooled 6 melts of about 100 atoms (starting temperature 3600 to 4300 K) at 78 to 94 K/ps, with its pressure corrected to DFT's, to 45% of their starting temperature, and then to 300 K in a few ps. r²SCAN+rVV10 then relaxed each glass's atoms and volume at 0 K. Springs kept the hot anions from pairing. So fast a quench leaves more disorder than a real glass has, and the composition may really crystallise or unmix. VASP then calculated the cells in r²SCAN+rVV10 at one k-point, without spin. A cell counts as relaxed if no force is over 0.15 eV/Å. A learned potential proposes how the ions follow a strain or a field, and directions in which it slides are pinned. That can leave one cell's modulus a fifth too high. The moduli are Voigt's averages, an upper bound. Neighbours are counted within 1.32 times the cation's usual distance to its three nearest anions, and their means are over the cations. The mean bond length averages each kind of bond's median. The formation energy is from the elements' crystals and molecules, whose runs had their own cutoff and k-meshes, with no correction. The electrons' responses are plain r²SCAN's. The spectrum is of independent electrons on a finer mesh, with the empty bands raised by HSE06's shift. Tauc's line is fitted where α is 30,000 to 200,000 per cm, and no gap is given where it ends well below the cells' lowest transitions. The index is at 633 nm, from ε∞ in a finite field, with that spectrum's dispersion.", "check_against_measurements": {"summary": "Against measurements on dense films and bulk glasses of oxides and oxynitrides, this method's mean error, and its root-mean-square error in a change, were: density 1% low and 5% (45 cases); Young's modulus 18% low and 21% (29 cases); index 1% high and 3% (34 cases); dielectric constant κ 3% low and 37% (76 cases); Tauc gap 13% low and 23% (31 cases, and 1 with no value). Over amorphous materials of all sorts, they were 1% high and 2% for 50 bond lengths, and 1% high and 13% for 53 coordination numbers. No formation energy or thermal conductivity was compared.", "properties": {"density": {"bar": "met", "least_change_taken_as_resolved": "12%"}, "Young's modulus": {"bar": "missed, with an error in a change of 21% (23% among films), against a bar of 11% and 64% for predicting no change", "least_change_taken_as_resolved": "26%"}, "refractive index": {"bar": "missed, with an error in a change of 4.1% among films, against a bar of 3.5% and 19% for predicting no change", "least_change_taken_as_resolved": "7%"}, "dielectric constant κ": {"bar": "missed, with an error in a change of 37% (45% among films), against a bar of 15% and 90% for predicting no change", "least_change_taken_as_resolved": "57%"}, "Tauc gap": {"bar": "missed, with an error in a change of 23%, against a bar of 9% and 39% for predicting no change", "least_change_taken_as_resolved": "26%"}, "mean bond length": {"bar": "missed, with an error in a change of 2.7% among films, against a bar of 2% and 22% for predicting no change", "least_change_taken_as_resolved": "4%"}, "mean coordination number": {"bar": "missed, with an error in a change of 13% (15% among films), against a bar of 10% and 69% for predicting no change", "least_change_taken_as_resolved": "17%"}}}, "density_g_per_cm3": {"mean": 2.676, "standard_error": 0.021, "cells": 6}, "youngs_modulus_gpa": {"mean": 75.568, "standard_error": 3.077, "cells": 6}, "refractive_index": {"mean": 1.589, "standard_error": 0.004, "cells": 4}, "static_dielectric_constant": {"mean": 6.966, "standard_error": 0.158, "cells": 4}, "tauc_gap_ev": {"mean": 6.432, "standard_error": 0.045, "cells": 4}, "mean_coordination": {"mean": 4.714, "standard_error": 0.045, "cells": 6}, "mean_bond_length_angstrom": {"mean": 1.96, "standard_error": 0.008, "cells": 6}, "formation_energy_ev_per_atom": {"mean": -3.157, "standard_error": 0.003, "cells": 6}, "reuss_lower_bound_on_youngs_modulus_gpa": 69.882, "neighbours": {"Al": {"O": {"number": 4.214, "median_distance_angstrom": 1.764}}, "Ca": {"O": {"number": 6.217, "median_distance_angstrom": 2.411}}, "O": {"Al": {"number": 0.476, "median_distance_angstrom": 1.764}, "Ca": {"number": 1.153, "median_distance_angstrom": 2.411}, "Si": {"number": 1.298, "median_distance_angstrom": 1.631}}, "Si": {"O": {"number": 4.025, "median_distance_angstrom": 1.631}}}, "spectrum": {"note": "Near and below the gap it includes the defect states that so fast a quench leaves.", "photon_energy_ev": [5.4, 5.9, 6.4, 6.9, 7.4, 7.9, 8.4, 8.9, 9.4], "epsilon_2": [0.001, 0.008, 0.028, 0.099, 0.231, 0.463, 0.768, 1.245, 1.745]}, "notes_on_the_results": {"remarks": ["HSE06's highest filled and lowest empty levels at Γ, which may be a defect's, lie 5.60, 5.76, 5.49, 5.26 eV apart in the cells. It puts the six levels on each side of the gap 1.18 eV further apart, on average, than r²SCAN does.", "Tauc's line is fitted to the cells' mean r²SCAN spectrum of independent electrons, raised by that much, where α is 30,000 to 200,000 cm⁻¹. α first reaches 10,000 cm⁻¹ at 6.60 eV and 100,000 cm⁻¹ at 7.95 eV.", "The cells' own indices are 1.601, 1.582, 1.582, 1.592, and those cells' mean density is 2.666 g/cm³."]}, "run_times": ["melt and quench on the learned potential PET-MAD-S 1.6 (with VASP's single points, to correct its pressure), 6 runs (99 to 102 atoms): 4,414 to 6,978 s each on 4 vCPUs (AMD EPYC, Intel Xeon).", "r²SCAN+rVV10 relaxation in VASP, 6 runs (99 to 102 atoms): 328 to 1,192 s each on 16 vCPUs (AMD EPYC, Intel Xeon).", "r²SCAN response to a field in VASP, 4 runs (99 to 102 atoms): 931 to 1,801 s each on 16 vCPUs (AMD EPYC, Intel Xeon).", "r²SCAN+rVV10 force constants in VASP, 4 runs (99 to 102 atoms): 533 to 1,017 s each on 16 vCPUs (AMD EPYC).", "r²SCAN+rVV10 elastic constants in VASP, 6 runs (99 to 102 atoms): 750 to 1,429 s each on 16 vCPUs (AMD EPYC, Intel Xeon).", "HSE06 levels in VASP, 4 runs (99 to 102 atoms): 139 to 225 s each on 16 vCPUs (AMD EPYC, Intel Xeon).", "r²SCAN optical spectrum in VASP, 4 runs (99 to 102 atoms): 500 to 908 s each on 16 vCPUs (AMD EPYC, Intel Xeon)."]}